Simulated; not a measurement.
{"formula": "Ca3Pd4Al2", "space_group": "C2/m", "property": "plasma frequency and Fermi velocity", "method": {"name": "r²SCAN", "program": "The DFT code and BoltzTraP2 26.3.1", "known_error": "In our tests on 28 metals, its plasma frequencies missed the measured ones by 13% in the median and were mostly too high, most of all in the magnets Fe and FeSn, at 1.7 and 2.6 times the measured."}, "notes": ["BoltzTraP2 interpolated the bands from 2393 irreducible k-points. The sums over the Fermi surface are at 300 K, without spin–orbit coupling. The plasma frequency is Drude's, unscreened. All electrons are taken to have one mean free path λ, which isn't calculated. Correlations that make electrons heavier are left out."], "structure": {"cell": {"a": 10.644, "b": 4.203, "c": 8.673, "beta": 99.92}, "sites": [["Ca", "2a", 0, 0, 0], ["Ca", "4i", 0.3789, 0, 0.6153], ["Pd", "4i", 0.0937, 0, 0.6374], ["Pd", "4i", 0.2766, 0, 0.9103], ["Al", "4i", 0.3188, 0, 0.2135]], "relaxed_in": "r²SCAN", "starting_structure": "a calculated one from the Alexandria database"}, "values": {"plasma_frequency_eV": 4.69, "rms_fermi_velocity_1e5_m_per_s": 6.36, "resistivity_times_mean_free_path_1e-16_ohm_m2": 15.1, "lowest_plasma_frequency_eV": 2.93, "highest_plasma_frequency_eV": 6.15, "resistivity_times_mean_free_path_along_best_axis_1e-16_ohm_m2": 9.71, "resistivity_times_mean_free_path_along_worst_axis_1e-16_ohm_m2": 31.9}, "ground_state": {"method": "r²SCAN", "program": "dft", "energy_above_hull_meV_per_atom": 36, "magnetic_order": "none"}, "notes_on_the_results": {"notes": ["The plasma frequency is 6.15 eV along b, 4.43 at 21° from the normal to the ab plane and 2.93 at 14° from [10−1], with a root mean square of 4.69. On their own k-mesh, these sums have 0.44 states per eV and atom at the Fermi level.", "The resistivity times λ is 9.71 × 10⁻¹⁶ Ω m² along b, 15.6 at 21° from the normal to the ab plane and 31.9 at 14° from [10−1], with a harmonic mean of 15.1."]}, "run_times": {"this_property": ["r²SCAN single point with band energies, 8 runs (9 atoms, 240 k-points): from 12 s (bands at 320 k-points) to 50 s (bands at 1,197 k-points) on 16 vCPUs, summing to 3.4 min.", "BoltzTraP2, band interpolation and Boltzmann transport, 4 runs (9 atoms, 6 bands): from 5 s (124 irreducible k-points) to 32 s (2,393 irreducible k-points) on 4 vCPUs (AMD EPYC), summing to 55 s.", "Together these used 58 vCPU-minutes."]}}